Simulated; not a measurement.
{"formula": "SrPt(SO4)2", "space_group": "C2/m", "property": "effective masses", "method": {"name": "r²SCAN without spin–orbit coupling or phonons, as the bare bands' conductivity masses, averaged over each edge's carriers at 300 K", "program": "The DFT code and BoltzTraP2 26.3.1"}, "notes": ["A carrier's mass is the harmonic mean over directions.", "The distance to the next band is the least at one k-point, among the states within 0.1 eV of the edge.", "Spin–orbit coupling on its heavy atoms can change the masses markedly.", "Values are capped at 50 mₑ. A heavier mass is only rough, and the interpolation's noise can make it far too light.", "Coordinates of k are in the reciprocal axes of the conventional cell.", "The remaining notes are on the crystal's structure and ground state.", "In our tests on compounds of Rh, Ir, Pd, Pt or Au with oxygen or a halogen, the gap in r²SCAN was typically 30 to 50% narrower than HSE06's, which may itself be too wide."], "caution": "Some of these results are doubtful; see the notes after them.", "structure": {"cell": {"a": 10.082, "b": 5.014, "c": 7.815, "beta": 118.44}, "sites": [["Sr", "2a", 0, 0, 0], ["Pt", "2c", 0, 0, 0.5], ["S", "4i", 0.3992, 0, 0.216], ["O", "4i", 0.2753, 0, 0.2596], ["O", "4i", 0.3577, 0, 0.0092], ["O", "8j", 0.0001, 0.2576, 0.6986]], "relaxed_in": "r²SCAN", "starting_structure": "a calculated one from the Alexandria database"}, "values": {"electron_mass_mₑ": 2.6, "electron_masses_by_direction_mₑ": {"along b": 0.86, "at 15° from the normal to the ab plane": "over 50", "at 15° from a": "over 50"}, "electron_density_of_states_mass_mₑ": 11, "effective_density_of_conduction_states_at_300_K_per_cm3": 9.4e+20, "conduction_bottom_at": "near k = (0.03, 0.5, −0.5)", "distance_to_the_next_conduction_band_eV": 3.6, "hole_mass_mₑ": 4.1, "hole_masses_by_direction_mₑ": {"along b": 1.6, "at 2° from c": 11, "at 2° from the normal to the bc plane": "over 50"}, "hole_density_of_states_mass_mₑ": 9.5, "effective_density_of_valence_states_at_300_K_per_cm3": 7.3e+20, "valence_top_at": "zone-boundary point k = (0.5, 0.5, −0.5)", "distance_to_the_next_valence_band_eV": 0.26}, "ground_state": {"method": "r²SCAN", "program": "dft", "energy_above_hull_meV_per_atom": 32, "magnetic_order": "none"}, "notes_on_the_results": {"notes": ["Electrons, whose edge lies at a point near k = (0.03, 0.5, −0.5): 0.86 mₑ along b, 170 at 15° from the normal to the ab plane and 1200 at 15° from a, with a harmonic mean of 2.56. Their density-of-states mass, with all bands and valleys, is 11.2 mₑ. At the edge's own wavevector, the next band lies 4.17 eV higher. Among the states within 0.1 eV of the edge, that vertical distance falls to about 3.60 eV.", "The valence band comes within 0.02 eV of its top at a point near k = (0.03, 0.5, −0.5) too.", "Holes, whose edge lies at the zone-boundary point k = (0.5, 0.5, −0.5): 1.57 mₑ along b, 10.7 at 2° from c and 440 at 2° from the normal to the bc plane, with a harmonic mean of 4.09. Their band comes within 0.02 eV of that edge at a point near k = (0.03, 0.5, −0.5), where the gap counts as direct. Their density-of-states mass, with all bands and valleys, is 9.49 mₑ. At the edge's own wavevector, the next band lies 0.33 eV lower. Among the states within 0.1 eV of the edge, that vertical distance falls to about 0.26 eV."], "on_the_method": {"known_error": "We have no test on bands as narrow as its holes', whose masses depend strongly on the functional, and whose real carriers often hop as small polarons."}}, "run_times": {"this_property": ["r²SCAN single point with band energies, 2 runs (12 atoms, 60 k-points): 8 s (bands at 1 k-point) and 14 s (bands at 85 k-points) on 4 vCPUs (AMD EPYC).", "r²SCAN single point with band energies, 4 runs (12 atoms, 60 k-points): from 13 s (bands at 278 k-points) to 20 s (bands at 320 k-points) on 16 vCPUs (AMD EPYC), summing to 66 s.", "BoltzTraP2, band interpolation and Boltzmann transport (12 atoms, 4 bands, 599 irreducible k-points): 8 s on 4 vCPUs (AMD EPYC).", "Together these used 20 vCPU-minutes."]}}